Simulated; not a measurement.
{"formula": "La2IrPt3Sb4", "space_group": "P-4m2", "property": "orbital make-up of the electronic states", "method": {"name": "r²SCAN, with Löwdin's projections of the states", "program": "our DFT code", "known_error": "In our tests on 61 crystals, our DFT code and VASP agreed within 0.05 eV on a centre and 1 point on a share nine times in ten, but another choice of orbitals often changes a share by 10 to 60% of itself, and typically moves a centre by 0.1 eV, or by 0.3 for an early metal's d and 0.7 for a metal's p."}, "notes": ["Our DFT code projects the states on free atoms' orbitals, made orthogonal by Löwdin's method, and our own script averages over energy, so counts and shares are approximate.", "A shell's centre is the mean energy of the middle 80% of its filled states, over all its element's atoms, and its marks are the means around their 10% and 90% points. Its count includes its share of the bonds, so a formally empty shell has one too.", "Energies are from the Fermi level, and states are counted down to −12 eV, or −17 for La 5d, Sb 5s and Sb 5p. A shell may have gaps between its marks, so its centre is a mean and needn't be a level. Weight in a distant band can pull a mark far out, and the centre too.", "Densities of states are of both spins, and are converged to about 5%, except beside narrow peaks and in dips. Those at the Fermi level are averaged over about 0.1 eV, so beside a steep edge they take in its tail.", "The rest of the states lies in shells that aren't named, such as most elements' outer s, or in no orbital, as between the atoms. Most metals' empty p shells aren't projected on, so their neighbours' counts and shares take in part of that weight.", "The d shell of La is wide enough to take in part of the neighbours' states, so its weight in the filled states and at the Fermi level can be too high.", "The f shell of La is empty in the free atom, so its count is mixed in from other states, and its weight in the filled states and at the Fermi level depends much on the projection.", "These states are calculated without spin–orbit coupling, which would split Ir 5d, Pt 5d and Sb 5p."], "structure": {"cell": {"a": 4.673, "c": 10.44}, "sites": [["La", "2g", 0, 0.5, 0.2362], ["Ir", "1a", 0, 0, 0], ["Pt", "1b", 0.5, 0.5, 0], ["Pt", "2g", 0, 0.5, 0.6247], ["Sb", "1c", 0.5, 0.5, 0.5], ["Sb", "1d", 0, 0, 0.5], ["Sb", "2g", 0, 0.5, 0.8745]], "relaxed_in": "r²SCAN", "starting_structure": "a calculated one from the Alexandria database"}, "values": {"filled_shells": {"La 5d": {"electrons_per_atom": 2.1, "centre_eV": -2.66, "lower_mark_eV": -8.0, "upper_mark_eV": -0.3}, "La 4f": {"electrons_per_atom": 0.2, "centre_eV": -1.82, "lower_mark_eV": -5.0, "upper_mark_eV": -0.2}, "Ir 5d": {"electrons_per_atom": 8.2, "centre_eV": -2.45, "lower_mark_eV": -4.7, "upper_mark_eV": -0.5}, "Pt 5d": {"electrons_per_atom": 9.1, "centre_eV": -3.92, "lower_mark_eV": -5.7, "upper_mark_eV": -1.9}, "Sb 5s": {"electrons_per_atom": 1.6, "centre_eV": -10.2, "lower_mark_eV": -11.8, "upper_mark_eV": -3.5}, "Sb 5p": {"electrons_per_atom": 3.3, "centre_eV": -4.23, "lower_mark_eV": -6.6, "upper_mark_eV": -1.0}}, "states_at_the_fermi_level_per_eV_per_atom": 0.38, "mean_states_per_eV_per_atom_in_ranges_from_the_fermi_level": {"−1.5 to 0 eV": 0.55, "−0.3 to 0 eV": 0.59, "0 to 0.3 eV": 0.33, "0 to 1.5 eV": 0.41}, "shares_at_the_fermi_level_percent": {"Sb 5p": 24, "La 5d": 23, "Ir 5d": 21, "Pt 5d": 16, "Sb 5s": 4, "La 4f": 4, "the rest": 8}, "states_at_the_fermi_level_per_eV_per_atom_of_its_element": {"La 5d": 0.43, "La 4f": 0.074, "Ir 5d": 0.8, "Pt 5d": 0.2, "Sb 5s": 0.042, "Sb 5p": 0.23}}, "ground_state": {"method": "r²SCAN", "program": "our DFT code", "energy_above_hull_meV_per_atom": 85, "magnetic_order": "none"}, "notes_on_the_results": {"notes": ["Within 1.5 eV of the Fermi level the density of states, per eV and atom and averaged over about 0.1 eV, is highest (0.84) at the upper end of that range. Within 1.5 eV of the Fermi level it is lowest (0.33) at +0.70 eV."]}, "run_times": {"this_property": ["Our DFT code, r²SCAN single point with density of states (10 atoms, 256 k-points, 1,372-point k-mesh for the density of states): 43 s on 16 vCPUs (AMD EPYC)."]}}